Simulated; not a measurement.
{"formula": "CePd2Al3", "space_group": "P6/mmm", "property": "magnetic ground state among collinear orders", "method": {"name": "r²SCAN", "program": "dft", "known_error": "On compounds of Ce, Yb and the actinides in our tests, it told rightly whether a magnet has a net moment or is an antiferromagnet in 29 of 41, and gave moments to 30 of 43 that have no magnetic order."}, "notes": ["The moments are spins alone, and a site's is that within a sphere whose radius is about 0.4 of its atom's shortest bond.", "r²SCAN leaves the 4f electron of trivalent Ce at the Fermi level, which can make an insulator a metal. A partly filled 4f shell has several states in r²SCAN, and a calculation can end in one that is up to 0.1 eV per atom above the lowest.", "r²SCAN can give a metal moments that are too large, or that the real one lacks, and can choose the wrong order.", "The moment on Ce is the spin alone, without the orbital moment, which opposes the spin and is usually larger."], "caution": "Some of these results are doubtful; see the notes after them.", "values": {"magnetic_order": "antiferromagnetic", "kind_of_order_is_decided_in_this_method": true, "net_moment_μB_per_formula_unit": 0.0, "site_moments_μB": {"Ce": [0.86, -0.86]}, "list_of_orders_from_another_structure_or_filling": [{"order": "the ground state's order (spins opposed in all of the Ce–Ce pairs at 4.23 Å and 2/3 at 5.43 Å)", "energy_meV_per_magnetic_atom": -37}, {"order": "spins opposed in none of the Ce–Ce pairs at 4.23 Å and 2/3 at 5.43 Å", "energy_meV_per_magnetic_atom": -36}, {"order": "parallel spins", "energy_meV_per_magnetic_atom": 0}, {"order": "spins opposed in all of the Ce–Ce pairs at 4.23 Å and none at 5.43 Å", "energy_meV_per_magnetic_atom": 5.6}]}, "structure": {"cell": {"a": 5.443, "c": 4.237}, "sites": [["Ce", "1a", 0, 0, 0], ["Pd", "2c", "1/3", "2/3", 0], ["Al", "3g", 0.5, 0, 0.5]], "relaxed_in": "r²SCAN", "starting_structure": "a measured one from the Crystallography Open Database"}, "measured": ["The measured magnetic order is antiferromagnetic, by neutron diffraction, on an annealed polycrystal, at low temperature (Dönni et al., Zeitschrift für Physik B Condensed Matter, 1994).", "The measured ordered moment of its Ce atoms is 0.47 μB, at a low temperature, by neutron diffraction, on an annealed polycrystal (Dönni et al., Zeitschrift für Physik B Condensed Matter, 1994). In Ce the orbital moment opposes the spin and is often the larger, so the measured moment can't be compared with a calculated spin, and any nearness of the two is chance.", "A real order can be non-collinear, or repeat over a longer distance than any of the few arrangements that are calculated.", "An ordered moment that is measured by neutrons includes the orbital part, and in an antiferromagnet is lowered by zero-point fluctuations of the spins, while a calculated one is the spin within a sphere."], "ground_state": {"method": "r²SCAN", "program": "dft", "energy_above_hull_meV_per_atom": 0}, "notes_on_the_results": {"notes": ["By their coarse meshes of k-points, the list's energies can be several meV off.", "One compound that might be among its lowest competing phases, CePdAl (from the Materials Project, space group Pmmn, with 42 atoms in its primitive cell), went uncalculated, so the energy above the hull may be too low.", "Spins are opposed in all of the Ce–Ce pairs at 4.24 Å and in 2/3 at 5.44 Å. The spins form alternating (101) layers, 3.2 Å apart.", "This is the lowest state found from five collinear starts. The list's distances and energies, per Ce, are from rougher runs with fewer k-points, on the structure to which parallel spins first relaxed. With the two compared states relaxed and with the full k-points, this state lies 5.8 meV per Ce below parallel spins. The list leaves out the state without moments, which lies at +60.", "Parallel spins gain 74 meV per Ce by a distortion that changes the crystal's symmetry, to which an opposed order led, and the comparison allows for that. Much of that gain may come from another filling of the f orbitals, and not from the atoms' moves.", "The list is from before parallel spins gained 74 meV per Ce, so its differences hold much of that gain, and aren't couplings of the spins."]}}